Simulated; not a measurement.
{"material": "amorphous SiO₂/largely crystalline HfO₂ with an oxide layer of 50% B and 50% Ca", "family": "dipole layers between amorphous silica and largely crystalline hafnia", "design": {"dopant": "Ca", "codopant": "B", "share": 50}, "added_cations_1e14_per_cm2": {"B": 3.63, "Ca": 3.63}, "method": "Learned potentials made this structure. NEP89 quenched the two films, and PET-MAD relaxed them, and then, with every mass set to 25 u, melted the middle of the stack at 5000 K, held it at 3200 K for 4.5 ps, cooled it to 1400 K in 9 ps and then to 100 K, and relaxed it. r²SCAN at 500 eV (PAW, Γ point, dipole correction) then relaxed it for up to 12 steps, towards 0.12 eV/Å. Atoms tagged 0 stayed where the potentials put them, and those tagged 2 moved as one body. The undoped stacks' and crystalline oxides' values were calculated beforehand in the DFT code, with the same PAW files. A threshold shift is the vacuum step of a blank, which is the same stack with a layer of HfO₂, less this stack's.", "check_against_measurements": "This method missed its check: for six elements, differences between mean shifts were 0.32 V off, where 0.25 was allowed and predicting no change gives 0.44. That supports a large change's direction, and not its size. The other quantities are unchecked. No measured shift was compared for B. No measured shift was compared for Ca.", "limits": "There is no silicon channel, gate metal or fixed charge, and the layer was put at the interface by hand. The potentials have no explicit long-range electrostatics. PET-MAD's energies favour large dipoles more than r²SCAN's do, so it probably exaggerates differences between layers. The slab's free faces can set its gap. The melt's height is fixed by an assumed volume for each oxide, which the added thickness mostly repeats.", "note": "This is one small glass. Its step scatters from glass to glass by 0.6 to 1.2 V, depending on the layer, so only the mean of many is a prediction. A state's shares are as the DFT code divides it among the atoms, and another division would give other shares.", "zero_of_the_shifts": "The blank only adds HfO₂ to HfO₂, which should shift nothing, yet its vacuum step lies 0.26 ± 0.05 V from that of the stack with no layer, for an unknown cause. So the zero of these shifts is unsure by about that much, and those from the blank were mostly more negative than the measured ones.", "threshold_shift_of_all_cells_V": {"mean": -0.657, "standard_error": 0.076, "cells": 128, "mean_from_the_stack_with_no_layer": -0.392}, "r2SCAN": {"vacuum_step_hafnia_less_silica_eV": -0.973, "slab_gap_eV": 4.286, "highest_filled_state_shares": {"O": 0.94, "Si": 0.04, "Hf": 0.0, "B": 0.0, "Ca": 0.02}, "lowest_empty_state_shares": {"O": 0.39, "Si": 0.0, "Hf": 0.6, "B": 0.01, "Ca": 0.0}, "threshold_shift_V": -0.45, "largest_force_left_eV_per_angstrom": 0.043, "dopants": {"B": {"effective_coordination_number": 2.97, "oxygen_bond_angstrom": 1.373, "share_of_its_oxygens_on_Si": 0.09, "share_of_its_oxygens_on_Hf": 0.82}, "Ca": {"effective_coordination_number": 4.15, "oxygen_bond_angstrom": 2.299, "share_of_its_oxygens_on_Si": 0.4, "share_of_its_oxygens_on_Hf": 0.67}}, "Si_O_Si_bridges": 43, "oxygens_on_one_Si": 10, "O_O_bonds": 0}, "structure_from_the_learned_potentials": {"cell_angstrom": [10.5, 10.5, 28.0], "elements": "O O Si O O O O O O Si Si O Si Si Si O O O Si O O O Si O O O Si Si O O Si O O O Si O Si O O Si O O O O O Si O Si O Si Si O O Si Si Si O O O O O Si O O O O Si Si O O O O Hf Hf O Hf O O Hf O Hf O O Hf Hf O Hf O Hf O O O O O O Hf O O O O O Hf O Hf O O Hf Hf O O Hf O O O O O O O O O Hf O O O O Hf O O Hf Hf Hf O O Hf O Hf Hf O O O O O Hf O B Ca O O O Ca O O O O O B B B Ca O Ca O", "tags": "100001000111110101000100000111101001000111011101100111001001000100101010111212121111222121222211111122111121212122212122121122121111222222221122111111111111111111", "positions_angstrom": [[5.258, 4.298, 10.03], [2.27, 1.735, 8.234], [4.449, 5.534, 6.036], [8.019, 7.15, 5.044], [8.524, 3.012, 6.268], [0.034, 4.691, 10.424], [5.318, 6.712, 5.296], [0.569, 9.319, 8.484], [6.514, 10.289, 7.534], [3.123, 0.809, 9.289], [1.741, 7.037, 12.223], [5.779, 5.751, 14.579], [1.321, 1.819, 11.391], [3.842, 9.31, 13.13], [6.81, 8.898, 8.352], [8.369, 1.548, 13.006], [5.598, 1.404, 5.671], [8.322, 9.086, 9.001], [6.651, 0.181, 5.936], [6.735, 7.722, 7.242], [9.37, 0.597, 7.688], [6.948, 0.576, 10.993], [8.494, 4.187, 7.381], [1.124, 5.967, 8.159], [9.398, 8.479, 6.735], [2.342, 7.92, 7.013], [1.857, 1.486, 6.646], [9.727, 3.362, 10.004], [4.683, 1.017, 9.704], [2.123, 5.591, 13.02], [7.533, 1.941, 11.706], [7.057, 4.287, 8.081], [4.269, 4.261, 12.552], [2.818, 5.676, 5.942], [5.484, 4.293, 8.426], [2.978, 10.177, 14.315], [4.62, 2.615, 6.169], [8.17, 0.663, 5.499], [8.886, 5.684, 6.965], [7.075, 5.646, 13.594], [0.346, 7.55, 12.838], [6.573, 5.383, 12.056], [1.88, 10.378, 6.414], [2.892, 8.151, 12.49], [0.09, 2.054, 10.388], [0.503, 6.116, 9.698], [4.791, 5.529, 7.632], [2.698, 4.051, 12.86], [5.876, 9.041, 9.706], [1.972, 9.331, 7.648], [1.638, 6.504, 6.693], [8.282, 2.992, 10.694], [5.123, 8.644, 13.834], [5.576, 4.187, 11.606], [9.27, 1.555, 6.364], [6.573, 7.714, 5.622], [9.768, 7.085, 9.834], [0.367, 1.914, 6.087], [4.869, 4.063, 5.437], [0.927, 1.199, 12.802], [4.868, 2.918, 7.77], [9.285, 6.987, 6.082], [3.149, 9.836, 8.64], [6.181, 2.768, 12.157], [9.59, 3.572, 8.409], [6.321, 9.27, 5.149], [5.504, 10.41, 10.59], [9.541, 9.507, 7.991], [2.305, 0.789, 10.668], [3.066, 2.214, 5.849], [1.745, 6.639, 10.654], [0.346, 6.641, 5.691], [5.099, 2.269, 18.947], [8.554, 1.908, 18.672], [10.298, 1.031, 19.275], [3.292, 0.72, 21.419], [6.992, 3.863, 16.31], [8.541, 9.812, 20.94], [6.397, 10.499, 17.026], [6.79, 7.406, 22.953], [8.704, 0.705, 14.784], [3.416, 1.039, 19.318], [8.48, 5.552, 17.582], [5.183, 7.473, 15.428], [10.291, 5.967, 21.43], [3.287, 4.593, 22.904], [8.544, 3.303, 22.526], [6.757, 6.642, 19.282], [5.042, 8.554, 22.524], [8.35, 0.678, 17.052], [1.542, 7.084, 21.138], [5.04, 1.838, 21.133], [5.042, 7.086, 21.135], [3.289, 9.844, 22.887], [5.226, 6.607, 17.332], [9.105, 4.147, 15.883], [2.483, 3.294, 14.3], [7.153, 8.308, 15.563], [10.056, 2.366, 15.11], [3.181, 7.5, 15.383], [10.29, 7.406, 22.953], [3.291, 5.967, 21.43], [5.146, 1.56, 17.095], [1.638, 1.449, 18.563], [8.103, 4.541, 14.083], [1.106, 7.962, 16.871], [6.79, 5.97, 21.427], [1.274, 1.281, 14.717], [10.295, 2.153, 22.947], [6.837, 3.399, 19.006], [8.541, 8.557, 22.525], [10.363, 6.169, 19.054], [8.546, 4.562, 20.947], [1.545, 1.837, 21.128], [1.537, 9.809, 20.94], [8.732, 7.727, 18.401], [6.794, 9.849, 22.896], [6.695, 0.713, 15.143], [5.047, 9.81, 20.941], [10.296, 4.596, 22.904], [2.686, 9.194, 16.382], [3.291, 2.15, 22.953], [6.634, 8.848, 18.529], [0.047, 10.261, 15.035], [5.037, 4.56, 20.948], [5.041, 3.303, 22.528], [4.397, 4.085, 18.027], [6.792, 4.596, 22.898], [4.763, 7.885, 18.853], [6.473, 4.971, 17.825], [1.686, 6.982, 18.555], [6.638, 0.893, 19.136], [8.54, 7.086, 21.136], [10.293, 0.718, 21.42], [6.791, 2.156, 22.949], [1.542, 8.553, 22.525], [6.791, 0.72, 21.421], [3.294, 7.404, 22.956], [10.291, 9.847, 22.895], [8.543, 1.837, 21.133], [3.438, 6.442, 19.418], [9.532, 3.156, 17.633], [1.544, 3.302, 22.526], [1.542, 4.558, 20.945], [9.213, 6.423, 18.341], [9.03, 8.14, 11.527], [4.746, 9.175, 16.793], [1.949, 0.666, 16.745], [7.752, 7.17, 13.493], [5.639, 2.682, 14.959], [2.078, 3.238, 11.631], [10.303, 5.626, 15.528], [2.925, 8.683, 18.43], [4.559, 10.121, 11.885], [2.409, 5.421, 17.455], [7.436, 7.785, 18.772], [7.643, 8.342, 14.289], [3.023, 4.288, 17.928], [10.166, 7.912, 15.003], [8.426, 9.336, 13.814], [1.941, 5.536, 15.31], [2.187, 3.247, 18.182]]}, "structure_after_r2SCAN": {"cell_angstrom": [10.5, 10.5, 28.0], "elements": "O O Si O O O O O O Si Si O Si Si Si O O O Si O O O Si O O O Si Si O O Si O O O Si O Si O O Si O O O O O Si O Si O Si Si O O Si Si Si O O O O O Si O O O O Si Si O O O O Hf Hf O Hf O O Hf O Hf O O Hf Hf O Hf O Hf O O O O O O Hf O O O O O Hf O Hf O O Hf Hf O O Hf O O O O O O O O O Hf O O O O Hf O O Hf Hf Hf O O Hf O Hf Hf O O O O O Hf O B Ca O O O Ca O O O O O B B B Ca O Ca O", "tags": "100001000111110101000100000111101001000111011101100111001001000100101010111212121111222121222211111122111121212122212122121122121111222222221122111111111111111111", "positions_angstrom": [[5.276, 4.287, 10.025], [2.27, 1.735, 8.234], [4.449, 5.534, 6.036], [8.019, 7.15, 5.044], [8.524, 3.012, 6.268], [0.122, 4.727, 10.414], [5.318, 6.712, 5.296], [0.569, 9.319, 8.484], [6.514, 10.289, 7.534], [3.165, 0.816, 9.254], [1.92, 7.106, 12.123], [6.123, 5.792, 14.466], [1.424, 1.861, 11.338], [4.046, 9.338, 13.017], [6.81, 8.898, 8.352], [8.559, 1.591, 12.837], [5.598, 1.404, 5.671], [8.324, 9.088, 8.992], [6.651, 0.181, 5.936], [6.735, 7.722, 7.242], [9.37, 0.597, 7.688], [7.028, 0.663, 10.862], [8.494, 4.187, 7.381], [1.124, 5.967, 8.159], [9.398, 8.479, 6.735], [2.342, 7.92, 7.013], [1.857, 1.486, 6.646], [9.793, 3.416, 9.994], [4.732, 1.05, 9.606], [2.269, 5.627, 12.86], [7.634, 1.989, 11.617], [7.057, 4.287, 8.081], [4.419, 4.315, 12.554], [2.818, 5.676, 5.942], [5.484, 4.293, 8.426], [3.214, 10.203, 14.202], [4.62, 2.615, 6.169], [8.17, 0.663, 5.499], [8.886, 5.684, 6.965], [7.361, 5.721, 13.406], [0.572, 7.662, 12.788], [6.732, 5.409, 11.925], [1.88, 10.378, 6.414], [3.125, 8.168, 12.354], [0.154, 2.11, 10.387], [0.549, 6.156, 9.691], [4.791, 5.529, 7.632], [2.834, 4.085, 12.755], [5.885, 9.063, 9.694], [1.972, 9.331, 7.648], [1.638, 6.504, 6.693], [8.329, 3.085, 10.634], [5.387, 8.699, 13.636], [5.697, 4.223, 11.578], [9.27, 1.555, 6.364], [6.573, 7.714, 5.622], [9.802, 7.102, 9.828], [0.367, 1.914, 6.087], [4.869, 4.063, 5.437], [1.064, 1.221, 12.743], [4.868, 2.918, 7.77], [9.285, 6.987, 6.082], [3.149, 9.836, 8.64], [6.301, 2.804, 12.153], [9.59, 3.572, 8.409], [6.321, 9.27, 5.149], [5.579, 10.483, 10.507], [9.541, 9.507, 7.991], [2.363, 0.783, 10.632], [3.066, 2.214, 5.849], [1.828, 6.733, 10.554], [0.346, 6.641, 5.691], [5.445, 2.298, 18.701], [8.914, 1.955, 18.43], [10.64, 1.03, 19.027], [3.661, 0.677, 21.142], [7.364, 3.838, 16.035], [8.911, 9.769, 20.663], [6.732, 10.505, 16.824], [7.16, 7.364, 22.676], [8.991, 0.763, 14.609], [3.772, 1.037, 19.064], [8.825, 5.537, 17.333], [5.498, 7.535, 15.24], [10.661, 5.925, 21.153], [3.657, 4.55, 22.627], [8.914, 3.26, 22.249], [7.147, 6.625, 19.02], [5.412, 8.512, 22.247], [8.67, 0.742, 16.814], [1.912, 7.041, 20.861], [5.41, 1.795, 20.856], [5.411, 7.043, 20.858], [3.659, 9.801, 22.61], [5.582, 6.65, 17.112], [9.44, 4.197, 15.647], [2.603, 3.33, 14.19], [7.46, 8.411, 15.371], [10.303, 2.417, 14.914], [3.508, 7.574, 15.204], [10.659, 7.363, 22.676], [3.661, 5.924, 21.153], [5.467, 1.57, 16.87], [1.981, 1.533, 18.394], [8.492, 4.701, 13.833], [1.438, 7.986, 16.711], [7.16, 5.927, 21.15], [1.54, 1.333, 14.628], [10.665, 2.11, 22.67], [7.184, 3.426, 18.725], [8.911, 8.514, 22.248], [10.711, 6.146, 18.804], [8.916, 4.519, 20.67], [1.915, 1.794, 20.851], [1.906, 9.766, 20.663], [9.103, 7.714, 18.101], [7.163, 9.806, 22.619], [6.983, 0.712, 14.947], [5.416, 9.767, 20.664], [10.666, 4.553, 22.627], [3.0, 9.239, 16.245], [3.661, 2.107, 22.676], [7.014, 8.842, 18.304], [0.301, 10.315, 14.953], [5.406, 4.517, 20.67], [5.41, 3.26, 22.251], [4.795, 4.114, 17.699], [7.161, 4.553, 22.621], [5.133, 7.891, 18.662], [6.816, 4.982, 17.526], [2.05, 6.978, 18.364], [6.979, 0.914, 18.888], [8.91, 7.044, 20.859], [10.663, 0.675, 21.143], [7.161, 2.113, 22.672], [1.911, 8.51, 22.248], [7.161, 0.678, 21.144], [3.663, 7.361, 22.679], [10.66, 9.804, 22.618], [8.912, 1.794, 20.856], [3.821, 6.401, 19.164], [9.936, 3.183, 17.419], [1.914, 3.259, 22.249], [1.911, 4.515, 20.668], [9.576, 6.405, 18.077], [9.273, 8.321, 11.48], [5.07, 9.213, 16.62], [2.268, 0.716, 16.593], [7.938, 7.282, 13.26], [5.901, 2.653, 14.796], [2.246, 3.257, 11.52], [10.603, 5.718, 15.379], [3.285, 8.662, 18.262], [4.659, 10.259, 11.814], [2.781, 5.452, 17.206], [7.815, 7.773, 18.509], [7.914, 8.434, 14.08], [3.422, 4.334, 17.664], [10.388, 8.0, 14.962], [8.723, 9.407, 13.611], [2.217, 5.69, 15.13], [2.618, 3.296, 18.007]]}, "run_times": ["melt and quench of 2 cells with the learned potential PET-MAD, 64 runs (162 atoms): 2,116 to 6,489 s each on 4 vCPUs (AMD EPYC, Intel Xeon).", "r²SCAN relaxation, 128 runs (162 atoms): 113 to 1,052 s each on 16 vCPUs (AMD EPYC, Intel Xeon).", "HSE06 single point, 4 runs (162 atoms): 430 to 796 s each on 16 vCPUs (AMD EPYC, Intel Xeon)."]}